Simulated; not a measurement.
{"formula": "Cs2Pb(OH)6", "space_group": "R-3", "property": "refractive index and optical absorption", "method": {"name": "r²SCAN by independent particles, moved to HSE06's gap, without excitons, local fields, phonons or spin–orbit coupling", "program": "dft", "known_error": "In our tests on 54 crystals with direct gaps over 1.2 eV, it missed the refractive index measured below the gap by 3% on average, while Abbe numbers were about a quarter too high, and absorption near the edge was often only half the measured."}, "notes": ["If p, d or f levels of Pb form a band edge, spin–orbit coupling mixes them, which can brighten a weak or forbidden transition, though not one that parity forbids.", "The onsets share the error of HSE06's gap. In our tests on 150 semiconductors to which it gave 1 to 4 eV, HSE06 missed the measured gap by 0.3 eV on average, and was up to about 1 eV too narrow in ionic ones.", "The remaining notes are on the crystal's structure and ground state.", "The gap in r²SCAN is typically 20 to 30% too narrow, by our tests."], "values": {"refractive_index_at_long_wavelengths": 1.71, "electronic_permittivity": 2.91, "refractive_index_at_589_nm": 1.74, "refractive_index_at_589_nm_by_polarisation": {"across c": 1.73, "along c": 1.74}, "birefringence_at_long_wavelengths": 0.009, "birefringence_at_589_nm": 0.011, "abbe_number": 31, "onset_of_direct_absorption_at_1_per_μm_eV": 4.11, "onset_above_band_gap_eV": 0.26, "onset_of_direct_absorption_at_10_per_μm_eV": 4.83, "direct_absorption_at_589_nm_per_μm": 0, "efficiency_of_an_ideal_solar_cell_0.5_μm_thick_by_direct_absorption_percent": 0.0}, "structure": {"cell": {"a": 7.23, "c": 13.25}, "sites": [["Cs", "6c", 0, 0, 0.2978], ["Pb", "3a", 0, 0, 0], ["O", "18f", 0.0556, 0.4731, 0.7634], ["H", "18f", 0.0251, 0.5717, 0.7998]], "relaxed_in": "r²SCAN", "starting_structure": "a calculated one, made by putting other elements into a structure from the Materials Project or the Crystallography Open Database and relaxing it with the learned potential PET-OMat"}, "ground_state": {"method": "r²SCAN", "program": "dft", "energy_above_hull_meV_per_atom": 0, "magnetic_order": "none"}, "notes_on_the_results": {"notes": ["Every transition is moved up by 1.01 eV, which makes the least direct gap 3.93 eV, as in HSE06. The band gap in HSE06 is 3.85 eV, and without phonons nothing is absorbed between the two.", "The transition across r²SCAN's least direct gap, at Γ, is forbidden or nearly so: its Kane energy 2|p|²/m is under 0.01 eV. The first transition at that point whose mean Kane energy is 1 eV or more lies 0.18 eV higher.", "The polarisations' onsets lie close together: their spread, from where one reaches 1 per μm to where all do, is 0.06 eV.", "Up to 11 eV, the mean ε₂, smoothed by 0.1 eV, has peaks of 2.0 at 6.6 eV and 2.1 at 8.6 eV."]}, "run_times": {"this_property": ["HSE06 single point with band energies (15 atoms, 50 k-points, bands at 2 k-points): 12 s on 16 vCPUs (AMD EPYC).", "r²SCAN single point with independent-particle optics (15 atoms, 80 k-points, 81 bands, k·p interpolation between the k-points): 22 s on 4 vCPUs (AMD EPYC).", "r²SCAN single point with independent-particle optics (15 atoms, 80 k-points, 1 k-point for the optics, 24 empty bands): 7 s on 4 vCPUs (AMD EPYC).", "Together these used 5.1 vCPU-minutes."]}}